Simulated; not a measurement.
{"material": "amorphous Zr₃₇La₃₆Hf₂₇ oxide", "nominal_atomic_percent": {"Hf": 9.57, "La": 12.77, "O": 64.54, "Zr": 13.12}, "how_its_cells_were_made": "The learned potential PET-MAD-S 1.6 cooled 6 melts of about 99 atoms (starting temperature 4200 to 4500 K) at 92 to 98 K/ps, with its pressure corrected to DFT's, to 45% of their starting temperature, and then to 300 K in a few ps. VASP, in r²SCAN+rVV10 without spin, then relaxed each glass's atoms and volume at 0 K. Springs kept the hot anions from pairing. So fast a quench leaves more disorder than a real glass has, and the composition may really crystallise or unmix.", "cell": "Number 2 of 6. One cell's values scatter about the glass's.", "atoms_in_the_cell": {"Hf": 9, "La": 14, "O": 65, "Zr": 13}, "structure": {"method": "A learned potential's quench, last relaxed in r²SCAN+rVV10 by our DFT code.", "cubic_cell_side_angstrom": 11.178, "positions_angstrom": {"Hf": [[1.39, 4.13, 4.05], [7.98, 4.92, 8.41], [10.25, 0.16, 2.73], [4.01, 5.13, 1.51], [10.75, 3.32, 9.36], [4.62, 2.14, 4.19], [6.61, 4.88, 4.04], [2.11, 7.51, 4.05], [0.63, 5.43, 1.25]], "La": [[2.23, 10.95, 3.42], [9.99, 7.64, 9.77], [5.28, 8.24, 2.75], [9.12, 3.05, 1.44], [7.99, 10.67, 8.01], [6.29, 2.73, 10.47], [10.13, 8.24, 2.35], [4.05, 10.93, 9.13], [5.9, 7.67, 9.28], [3.12, 4.9, 9.36], [2.2, 8.62, 0.35], [9.86, 2.55, 5.6], [2.16, 1.98, 0.43], [7.46, 7.7, 5.7]], "O": [[3.36, 3.56, 7.38], [1.35, 8.77, 2.67], [11.1, 10.37, 4.24], [8.67, 3.38, 9.76], [0.23, 2.79, 7.47], [2.11, 0.78, 8.15], [0.93, 2.3, 4.92], [8.17, 5.55, 5.33], [8.26, 3.47, 7.03], [3.69, 1.45, 2.53], [3.17, 3.43, 4.85], [10.94, 4.81, 5.38], [8.06, 1.12, 6.17], [7.4, 0.93, 0.56], [8.58, 9.82, 5.78], [5.66, 0.9, 5.65], [9.58, 10.03, 9.67], [10.12, 10.32, 1.02], [0.71, 1.1, 2.1], [1.29, 6.28, 8.2], [6.19, 1.15, 8.5], [10.86, 3.9, 2.91], [3.2, 9.7, 7.16], [10.84, 4.14, 0.12], [6.34, 9.75, 1.31], [8.49, 8.11, 0.59], [2.3, 5.75, 5.21], [9.03, 1.42, 3.57], [7.15, 6.61, 3.01], [9.49, 5.86, 1.82], [5.69, 3.6, 5.47], [8.53, 10.09, 3.01], [10.04, 5.29, 8.33], [3.27, 0.76, 5.31], [2.19, 4.17, 2.13], [5.9, 9.45, 7.26], [0.64, 6.21, 3.2], [6.2, 1.13, 3.17], [7.13, 6.64, 7.69], [10.87, 1.45, 10.07], [1.99, 10.89, 10.61], [0.18, 7.29, 0.45], [5.07, 4.06, 2.94], [0.96, 8.86, 9.17], [10.76, 10.8, 7.28], [4.53, 1.07, 11.01], [3.66, 8.5, 9.59], [6.93, 9.63, 9.83], [6.12, 3.98, 8.44], [7.24, 4.22, 0.96], [9.86, 7.48, 4.63], [8.3, 3.91, 3.52], [5.45, 6.55, 0.75], [3.49, 8.99, 4.51], [3.44, 6.76, 2.76], [9.87, 7.85, 7.31], [6.14, 9.62, 4.49], [3.81, 10.01, 1.77], [7.86, 6.18, 10.1], [3.9, 6.5, 7.58], [4.22, 3.84, 11.17], [1.6, 3.41, 9.83], [1.1, 8.02, 6.04], [5.38, 6.25, 5.05], [2.44, 5.99, 0.29]], "Zr": [[11.07, 6.28, 6.81], [2.06, 2.14, 6.69], [4.04, 5.09, 6.03], [6.56, 2.42, 6.97], [4.64, 10.19, 5.82], [8.11, 10.16, 0.31], [0.39, 10.95, 9.22], [5.29, 0.28, 1.51], [10.55, 9.35, 5.95], [7.52, 0.05, 4.4], [7.54, 6.19, 0.93], [9.64, 5.48, 3.87], [2.43, 8.05, 7.93]]}}, "density": {"method": "The volume that VASP's r²SCAN+rVV10 gave after the learned potential's quench.", "known_error": "It was 4% from the measured density (root mean square) in 45 oxide glasses and dense films.", "g_per_cm3": 6.87}, "thermal_conductivity": {"method": "Calculated by the harmonic theory of Allen and Feldman, in r²SCAN+rVV10 without spin, by our plane-wave PAW DFT code. That relaxed the cell's atoms again at its volume, to 0.003 eV/Å, and found its force constants by perturbation theory, at 500 eV and Γ. They were interpolated to 4×4×4 wavevectors, with the long-ranged forces of the Born charges. A mode's diffusivity sums its couplings to the others by the heat flux, and we gave that sum's delta function a Gaussian's standard deviation of 1 meV, which is four spacings of the lower half of the modes. The modes have Bose–Einstein statistics, and the structure is frozen at every temperature. Anharmonicity, the long free paths of sound waves, any electrons' heat and a film's interfaces are left out.", "known_error": "It usually reads low, and it failed its check on films. For about 55 bulk oxide glasses at room temperature, it gave a median 0.8 of the measured value, and 0.65 to 1.1 for eight in ten. About a quarter of those were measured as diffusivities, which we multiplied by our own heat capacities. For 19 oxide and nitride films the median was 0.8 too, but that range was 0.5 to 1.6, and it predicted the changes between one laboratory's films no better than assuming none. In–Zn and In–Ga–Zn oxides read 0.45 to 0.75, and no oxide of Hf or Zr could be checked. Other temperatures are nearly unchecked, and the cold values can be much lower still, as Si₃N₄'s was at 100 K.", "at_300_k_w_per_m_k": 0.834, "along_x_y_and_z_at_300_k_w_per_m_k": [0.857, 0.795, 0.85], "by_temperature_w_per_m_k": {"100 K": 0.431, "150 K": 0.591, "200 K": 0.704, "250 K": 0.781, "300 K": 0.834, "400 K": 0.898, "500 K": 0.932, "600 K": 0.952}}, "dielectric_response": {"method": "Perturbation theory in r²SCAN+rVV10 by our DFT code, on a shifted 2×2×2 mesh, with the ions' part from the harmonic modes at Γ. One soft mode can dominate that part in a cell.", "known_error": "These weren't themselves checked against measurements. In 356 oxide cells both constants were a median 2% above those of a method in VASP, whose static constant erred by about 25% against measured oxides. That one was 1.6 to 1.8 times too high for five of nine films with much La or Zr, and only 0.4 to 0.6 of the four highest measured constants, those of Nb₂O₅, SrTa₂O₆, LaLuO₃ and a bismuth borate.", "electronic_dielectric_constant": 4.48, "static_dielectric_constant": 25.2, "mean_born_charges_e": {"Hf": 4.99, "La": 4.21, "O": -2.6, "Zr": 5.01}}, "run_times": ["r²SCAN+rVV10 relaxation, perturbation theory with a field and Allen–Feldman sums in our DFT code (101 atoms): 723 s on 16 vCPUs (AMD EPYC)."]}